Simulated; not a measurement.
{"formula": "MnHfF6", "space_group": "Fm-3m", "property": "refractive index and optical absorption", "method": {"name": "r²SCAN+U by independent particles, moved to HSE06's gap, without excitons, local fields, phonons or spin–orbit coupling", "program": "dft", "known_error": "We have no test on magnets, and in our tests on 54 other crystals with direct gaps over 1.2 eV, it missed the refractive index measured below the gap by 3% on average."}, "notes": ["In a magnet one shift for all transitions is crude, and those within an ion's own shell, which colour many such crystals, are missing.", "The onsets share the error of HSE06's gap. We have no test on such salts of divalent manganese, and in our tests on ten ionic halides without moments, to which it gave 4 to 6 eV, HSE06 was 1.1 to 2.6 eV narrower than the measured band gap.", "The remaining notes are on the crystal's structure and ground state.", "In our tests on five chlorides and bromides, the gap in r²SCAN with a U was up to 1.5 eV too narrow. We have tested no fluoride, whose gap may be several eV too narrow.", "r²SCAN+U can choose the wrong magnetic order, or give one to a crystal that really has none."], "values": {"refractive_index_at_long_wavelengths": 1.42, "electronic_permittivity": 2.02, "refractive_index_at_589_nm": 1.43, "abbe_number": 74, "onset_of_direct_absorption_at_1_per_μm_eV": 6.59, "onset_above_band_gap_eV": 0.4, "onset_of_direct_absorption_at_10_per_μm_eV": 7.73, "direct_absorption_at_589_nm_per_μm": 0, "efficiency_of_an_ideal_solar_cell_0.5_μm_thick_by_direct_absorption_percent": 0.0}, "structure": {"cell": {"a": 8.224}, "sites": [["Mn", "4a", 0, 0, 0], ["Hf", "4b", 0.5, 0.5, 0.5], ["F", "24e", 0.2567, 0, 0]], "relaxed_in": "r²SCAN+U (U = 1.7 eV on Mn)", "starting_structure": "a calculated one from the Materials Project"}, "ground_state": {"method": "r²SCAN+U", "program": "dft", "energy_above_hull_meV_per_atom": 0, "magnetic_order": "antiferromagnetic"}, "notes_on_the_results": {"notes": ["Every transition is moved up by 1.03 eV, which makes the least direct gap 6.22 eV, as in HSE06. The band gap in HSE06 is 6.19 eV, and without phonons nothing is absorbed between the two.", "The transition across r²SCAN+U's least direct gap is forbidden or nearly so: its Kane energy 2|p|²/m is under 0.01 eV. No transition at that point up to 3.0 eV higher has a mean Kane energy of 1 eV.", "Direct absorption that is under 1 per μm, but can still matter in a thick piece, begins at the least direct gap of 6.22 eV.", "Some polarisation reaches 1 per μm at 6.57 eV, and at 6.84 eV all of them do, a spread of 0.27 eV. In between, the strongest absorption falls back to 0.70 per μm, at 6.66 eV.", "Up to 13 eV, the mean ε₂, smoothed by 0.1 eV, has peaks of 0.90 at 8.0 eV, 4.4 at 10.2 eV and 1.7 at 12.7 eV."]}, "run_times": {"this_property": ["HSE06 single point with band energies (16 atoms, 25 k-points, bands at 3 k-points, spin-polarised): 30 s on 16 vCPUs (AMD EPYC).", "r²SCAN+U single point with independent-particle optics (16 atoms, 256 k-points, 159 bands, k·p interpolation between the k-points, spin-polarised): 40 s on 16 vCPUs (AMD EPYC).", "r²SCAN+U single point with independent-particle optics (16 atoms, 256 k-points, 1 k-point for the optics, 54 empty bands, spin-polarised): 30 s on 16 vCPUs (AMD EPYC).", "Together these used 27 vCPU-minutes."]}}